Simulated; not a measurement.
{"formula": "LiCuZrSeS2", "space_group": "Cmcm", "property": "electric field gradients and quadrupole couplings", "method": {"name": "r²SCAN", "program": "dft", "known_error": "In our tests on 74 crystals, 83 quadrupole couplings of various elements lay typically 10% from the measured ones, and within 25% four times in five, though small ones can be far off."}, "notes": ["The gradients are for atoms at rest. Vzz is the tensor's principal value of largest size. A coupling is the size of eQVzz/h, for the isotope's tabulated quadrupole moment Q (Stone, IAEA, INDC(NDS)-0833, 2021).", "The remaining notes are on the crystal's structure and ground state.", "r²SCAN puts Cu's and Ag's filled d levels too high, so such a compound's gap is typically 0.6 to 1.1 eV too narrow, and can close."], "values": {"sites": {"Li": {"Vzz_1e21_V_per_m2": -0.035, "asymmetry": 0.1, "isotope": "7Li", "quadrupole_coupling_size_MHz": 0.034, "highest_NQR_line_MHz": 0.017}, "Cu": {"Vzz_1e21_V_per_m2": 1.06, "asymmetry": 0.46, "Vzz_axis": "along a", "isotope": "63Cu", "quadrupole_coupling_size_MHz": 5.65, "highest_NQR_line_MHz": 2.92}, "Zr": {"Vzz_1e21_V_per_m2": 5.97, "asymmetry": 0.08, "isotope": "91Zr", "quadrupole_coupling_size_MHz": 25.4, "highest_NQR_line_MHz": 7.61}, "Se": {"Vzz_1e21_V_per_m2": 3.32, "asymmetry": 0.08}, "S": {"Vzz_1e21_V_per_m2": 3.81, "asymmetry": 0.34, "isotope": "33S", "quadrupole_coupling_size_MHz": 6.39, "highest_NQR_line_MHz": 3.26}}}, "structure": {"cell": {"a": 3.68, "b": 12.562, "c": 9.985}, "sites": [["Li", "4c", 0, 0.2232, 0.25], ["Cu", "4c", 0, 0.525, 0.25], ["Zr", "4a", 0, 0, 0], ["Se", "4c", 0, 0.8998, 0.25], ["S", "8f", 0, 0.3678, 0.5691]], "relaxed_in": "r²SCAN", "starting_structure": "a calculated one from the Open Quantum Materials Database"}, "ground_state": {"method": "r²SCAN", "program": "dft", "energy_above_hull_meV_per_atom": 30, "magnetic_order": "none"}, "notes_on_the_results": {"notes": ["By Löwdin's projections, Cu's d orbitals hold 9.72 electrons, and dxy + dx²−y² − (dxz + dyz)/2 − dz² is −0.05, with z along the axis of Vzz. These counts move charge from anions to cations, so they compare only between sites with like neighbours, and to about 0.03 electron. A positive imbalance makes Vzz more positive, but uneven p orbitals, which aren't counted, often outweigh it."]}, "run_times": {"this_property": ["r²SCAN single point with electric field gradients (12 atoms, 160 k-points): 28 s on 4 vCPUs (Intel Xeon).", "r²SCAN single point (12 atoms, 160 k-points): 41 s on 4 vCPUs (Intel Xeon).", "Together these used 4.6 vCPU-minutes."]}}